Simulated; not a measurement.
{"formula": "Y2CoTiO6", "space_group": "P2_1/c", "property": "band gap and magnetic moments under pressure", "method": {"name": "r²SCAN+U (U = 2.3 eV on Co and 1.4 eV on Ti), from cells of slightly less and more volume with the shape and atoms relaxed, at 0 K", "program": "dft", "known_error": "In our tests of r²SCAN on nine mostly stiff crystals without moments, the gap's dE/d ln V was on average 1.0 eV from the measured one and its dE/dP 7 meV per GPa, though a soft crystal's error per GPa can be many times that, and those tests say nothing of a magnet's slopes."}, "notes": ["The remaining notes are on the crystal's structure and ground state.", "In our tests on oxides, the gap in r²SCAN with a U missed measured ones by 0.5 eV on average, and was about as often too wide as too narrow.", "r²SCAN+U can choose the wrong magnetic order, or give one to a crystal that really has none."], "values": {"gap_slope_with_pressure_meV_per_GPa": -12.8, "gap_slope_with_log_volume_eV": 2.34, "least_direct_gap_slope_with_log_volume_eV": 2.05, "log_moment_slope_with_log_volume": 0.02, "hydrostatic_bulk_modulus_GPa": 183}, "structure": {"cell": {"a": 5.292, "b": 5.631, "c": 9.242, "beta": 124.21}, "sites": [["Y", "4e", 0.227, 0.0706, 0.7476], ["Co", "2a", 0, 0, 0], ["Ti", "2d", 0.5, 0, 0.5], ["O", "4e", 0.1445, 0.1858, 0.4445], ["O", "4e", 0.2549, 0.7065, 0.4353], ["O", "4e", 0.3766, 0.046, 0.2582]], "relaxed_in": "r²SCAN+U (U = 2.3 eV on Co and 1.4 eV on Ti)", "starting_structure": "a calculated one from the Alexandria database"}, "ground_state": {"method": "r²SCAN+U", "program": "dft", "energy_above_hull_meV_per_atom": 0, "band_gap_eV": 2.94, "magnetic_order": "antiferromagnetic"}, "notes_on_the_results": {"notes": ["With 2% less and more volume (steps of 0.02 in ln V), and the shape and atoms relaxed, in the same magnetic order, the pressure changes by +3.83 and −3.48 GPa, which is a bulk modulus of 183 GPa. Each 1% of volume changes a by 0.33%, b by 0.23% and c by 0.42%, and the angles too.", "The r²SCAN+U gap changes by −48 meV when squeezed and by +46 meV when stretched, so dE/d ln V is 2.34 eV and dE/dP is −12.8 meV per GPa.", "The least direct gap changes by −43 meV when squeezed and by +39 meV when stretched, so its dE/d ln V is 2.05 eV and its dE/dP is −11.2 meV per GPa.", "The integral of the spin density's size, which is 0.30 μB per atom, changes by −0.04% when squeezed and by +0.04% when stretched, so d ln m/d ln V is 0.02."]}, "run_times": {"this_property": ["r²SCAN+U relaxation in a fixed cell, 9 runs (40 atoms, 96 k-points, spin-polarised): from 1.7 min (2 steps) to 3.7 min (4 steps) on 16 vCPUs (AMD EPYC), summing to 23 min.", "r²SCAN+U single point with band energies, 3 runs (40 atoms, 96 k-points, bands at 35 k-points, spin-polarised): 58 to 76 s each on 16 vCPUs (AMD EPYC), summing to 3.3 min.", "Together these used 7.0 vCPU-hours."]}}